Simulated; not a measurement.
{"formula": "CaMoO3", "space_group": "Pnma", "property": "vacancy", "of": {"defect": "Mo vacancy", "charge": 0}, "method": {"name": "r²SCAN+U (U = 2.7 eV on Mo) supercell, relaxed in a fixed cell", "program": "dft"}, "notes": ["Those differ slightly, which adds to the error of any difference between the runs, and can by itself fail a check.", "Only the neutral defect was calculated, though in a crystal with a gap a charged one may cost less.", "The remaining notes are on the crystal's structure and ground state.", "A real form can lie above another if it is made at high pressure or temperature. DFT can also misrank two forms, as r²SCAN puts rutile above anatase, and hcp Co above bcc.", "The gap in r²SCAN+U may be too narrow, but a U on Mo or W can also open a gap in a crystal that is really a metal.", "r²SCAN+U can choose the wrong magnetic order, or give one to a crystal that really has none."], "caution": "The crystal's structure or ground state is in some doubt; see the notes after the results.", "structure": {"cell": {"a": 5.666, "b": 7.728, "c": 5.479}, "sites": [["Ca", "4c", 0.054, 0.25, 0.4831], ["Mo", "4a", 0, 0, 0], ["O", "4c", 0.47, 0.25, 0.5969], ["O", "8d", 0.2102, 0.5517, 0.6932]], "relaxed_in": "r²SCAN+U (U = 2.7 eV on Mo)", "starting_structure": "a measured one from the Crystallography Open Database"}, "values": {"formation_energy_with_its_atom_put_in_its_element_eV": null, "element_as": null, "change_of_net_moment_muB": null}, "ground_state": {"method": "r²SCAN+U", "program": "dft", "energy_above_hull_meV_per_atom": 6, "magnetic_order": "antiferromagnetic", "kind_of_order_is_decided_in_this_method": false}, "notes_on_the_results": {"notes": ["Its energy isn't settled. It changes the moments of atoms over 5.3 Å away by up to 0.5 μB, so the supercell has left the crystal's magnetic state. It changes how the orbitals are filled over 5.3 Å away, so the supercell has left the crystal's state. In a supercell of 80 atoms that repeats every 11.0 Å, the calculation gave 2.39 eV for the vacancy, against Mo's fitted energy. Relaxed again without the vacancy, the supercell stays 0.16 eV above the undistorted crystal, so the vacancy is set against the undistorted one, with only 0.05 eV taken off for that. The cell's net moment changed by 4.00 μB. A lone vacancy's energy in this crystal may be very different, so nothing here counts as a value. A learned potential (PET-OMat) gave DFT its first guess. Three further starting structures for DFT had a new bond or two between the vacancy's anions. Those gave no clearly lower form.", "The remaining notes are on the crystal's structure and ground state.", "The crystal lies 6 meV per atom above another structure of this formula, one from the Materials Project in space group P2_1/c, which starts out like this one and relaxes to a lower minimum.", "Against the structure on which the magnetic orders were first compared, the lowest one's relaxation strains the crystal by up to 2.0% and shifts atoms by up to 0.06 Å."]}, "run_times": {"this_property": ["The learned potential PET-OMat, relaxations of a supercell with a vacancy (79 atoms, 1 defect position): 67 s on 16 vCPUs (Intel Xeon).", "r²SCAN+U relaxation in a fixed cell, 15 runs (8 k-points, spin-polarised): from 2.5 min (79 atoms, 7 steps) to 10 min (79 atoms, 13 steps) on 16 vCPUs (AMD EPYC), summing to 82 min.", "r²SCAN+U single point (20 atoms, 32 k-points, spin-polarised): 15 s on 4 vCPUs (AMD EPYC).", "r²SCAN+U single point, 3 runs (spin-polarised): from 11 s (20 atoms, 64 k-points) to 2.4 min (80 atoms, 16 k-points) on 16 vCPUs (AMD EPYC), summing to 4.2 min.", "r²SCAN+U relaxation in a fixed cell, with its SCF unconverged (79 atoms, 8 k-points, spin-polarised, 6 steps): 27 min on 16 vCPUs (AMD EPYC).", "r²SCAN+U relaxation in a fixed cell (79 atoms, 8 k-points, spin-polarised, 9 steps): 45 min on 32 vCPUs (AMD EPYC).", "Together these used 54 vCPU-hours.", "Its runs, timed or not, include those on the perfect crystal, but not any shared ones behind its element's energy."]}}